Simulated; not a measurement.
{"material": "amorphous SiO₂/largely crystalline HfO₂ with an oxide layer of 75% Mo and 25% In", "family": "dipole layers between amorphous silica and largely crystalline hafnia", "design": {"dopant": "Mo", "codopant": "In", "share": 25}, "added_cations_1e14_per_cm2": {"In": 1.81, "Mo": 5.44}, "method": "Learned potentials made this structure. NEP89 quenched the two films, and PET-MAD relaxed them, and then, with every mass set to 25 u, melted the middle of the stack at 5000 K, held it at 3200 K for 4.5 ps, cooled it to 1400 K in 9 ps and then to 100 K, and relaxed it. r²SCAN at 500 eV (PAW, Γ point, dipole correction) then relaxed it for up to 12 steps, towards 0.12 eV/Å. Atoms tagged 0 stayed where the potentials put them, and those tagged 2 moved as one body. The undoped stacks' and crystalline oxides' values were calculated beforehand in the DFT code, with the same PAW files. A threshold shift is the vacuum step of a blank, which is the same stack with a layer of HfO₂, less this stack's.", "check_against_measurements": "This method missed its check: for six elements, differences between mean shifts were 0.32 V off, where 0.25 was allowed and predicting no change gives 0.44. That supports a large change's direction, and not its size. The other quantities are unchecked. No measured shift was compared for In. No measured shift was compared for Mo.", "limits": "There is no silicon channel, gate metal or fixed charge, and the layer was put at the interface by hand. The potentials have no explicit long-range electrostatics. PET-MAD's energies favour large dipoles more than r²SCAN's do, so it probably exaggerates differences between layers. The slab's free faces can set its gap. The melt's height is fixed by an assumed volume for each oxide, which the added thickness mostly repeats.", "note": "This is one small glass. Its step scatters from glass to glass by 0.6 to 1.2 V, depending on the layer, so only the mean of many is a prediction. A state's shares are as the DFT code divides it among the atoms, and another division would give other shares.", "zero_of_the_shifts": "The blank only adds HfO₂ to HfO₂, which should shift nothing, yet its vacuum step lies 0.26 ± 0.05 V from that of the stack with no layer, for an unknown cause. So the zero of these shifts is unsure by about that much, and those from the blank were mostly more negative than the measured ones.", "threshold_shift_of_all_cells_V": {"mean": -0.289, "standard_error": 0.073, "cells": 125, "mean_from_the_stack_with_no_layer": -0.028}, "r2SCAN": {"vacuum_step_hafnia_less_silica_eV": -1.712, "slab_gap_eV": 2.681, "highest_filled_state_shares": {"O": 0.95, "Si": 0.0, "Hf": 0.05, "In": 0.0, "Mo": 0.0}, "lowest_empty_state_shares": {"O": 0.36, "Si": 0.0, "Hf": 0.05, "In": 0.0, "Mo": 0.59}, "threshold_shift_V": 0.162, "largest_force_left_eV_per_angstrom": 0.343, "dopants": {"In": {"effective_coordination_number": 4.64, "oxygen_bond_angstrom": 2.088, "share_of_its_oxygens_on_Si": 0.4, "share_of_its_oxygens_on_Hf": 0.1}, "Mo": {"effective_coordination_number": 4.0, "oxygen_bond_angstrom": 1.781, "share_of_its_oxygens_on_Si": 0.08, "share_of_its_oxygens_on_Hf": 0.46}}, "Si_O_Si_bridges": 45, "oxygens_on_one_Si": 6, "O_O_bonds": 0}, "structure_from_the_learned_potentials": {"cell_angstrom": [10.5, 10.5, 31.0], "elements": "O O Si O O O O O O O Si O O O Si Si O O Si Si O O Si Si O O Si O Si Si O Si Si Si Si Si O Si Si O Si O Si O O O O O Si O O O O O O Si O O O O O O O Si O O Si O O O O O Hf O O Hf O O O O O Hf Hf Hf O Hf O O O O Hf O O O Hf O O Hf Hf O O O O O O O Hf O O O Hf Hf Hf O O O O O O O O Hf O O O Hf Hf Hf O Hf O Hf O O Hf O O O O Hf Hf Hf O O O In In O O O O O O O O O Mo O O Mo O O Mo O O O O O Mo Mo Mo O O", "tags": "01011101001011010000100101111100011100000000010100001111011111011111100021121221221111222221221111221121121221112112212122112112122221121122122111111111111111111111111111111", "positions_angstrom": [[8.918, 8.432, 8.666], [3.161, 0.113, 12.538], [9.775, 1.052, 7.432], [7.954, 10.312, 10.372], [9.601, 8.558, 11.308], [5.556, 0.549, 11.36], [4.837, 8.443, 8.264], [8.482, 4.437, 12.04], [6.283, 1.078, 8.88], [0.777, 1.049, 6.845], [6.25, 7.936, 12.119], [5.702, 6.305, 5.835], [0.906, 0.085, 11.09], [4.786, 6.575, 10.224], [7.134, 6.383, 6.708], [1.546, 10.497, 12.584], [3.78, 4.45, 5.58], [2.109, 9.531, 5.72], [1.842, 8.138, 6.561], [5.511, 2.351, 8.234], [9.16, 9.45, 13.915], [2.535, 3.349, 7.534], [4.111, 5.93, 6.231], [7.85, 3.855, 10.658], [6.579, 3.515, 8.011], [4.167, 2.832, 19.491], [0.482, 1.359, 10.212], [4.215, 4.627, 11.908], [10.026, 8.472, 12.874], [8.445, 8.786, 10.201], [4.159, 5.885, 7.855], [8.142, 3.76, 7.733], [2.794, 3.078, 9.103], [0.695, 2.71, 12.714], [2.635, 4.648, 11.56], [8.713, 4.008, 13.591], [8.94, 2.442, 7.133], [2.239, 0.499, 6.418], [9.228, 8.556, 7.075], [8.087, 7.658, 6.306], [5.133, 6.892, 8.698], [8.111, 5.044, 6.708], [3.501, 2.99, 6.27], [4.367, 2.756, 9.303], [4.866, 2.257, 6.76], [10.422, 2.469, 11.286], [2.849, 6.98, 5.912], [6.448, 4.624, 10.506], [3.508, 9.333, 8.593], [3.264, 0.193, 7.699], [6.653, 6.576, 8.25], [2.259, 8.384, 8.13], [7.138, 7.966, 10.746], [1.842, 5.956, 11.968], [2.131, 3.36, 12.437], [4.276, 10.063, 11.506], [0.204, 7.961, 6.618], [2.418, 4.368, 9.979], [7.503, 2.295, 10.874], [6.067, 6.377, 12.479], [4.804, 8.63, 11.99], [0.927, 1.27, 13.419], [8.663, 4.085, 9.244], [6.814, 0.928, 10.406], [3.519, 9.823, 10.103], [10.414, 3.87, 13.622], [5.388, 5.505, 11.296], [1.849, 1.874, 9.555], [8.673, 0.145, 18.983], [9.102, 10.183, 6.823], [2.8, 1.732, 5.487], [9.939, 0.973, 9.052], [10.4, 7.922, 25.086], [6.898, 8.708, 13.37], [5.228, 2.486, 21.679], [6.899, 2.674, 25.089], [8.653, 2.633, 21.201], [1.652, 3.967, 25.46], [3.399, 1.199, 23.699], [1.668, 7.831, 21.64], [10.398, 9.174, 23.503], [3.399, 2.673, 25.086], [5.176, 1.052, 20.049], [0.007, 9.148, 21.393], [5.601, 6.021, 17.98], [5.164, 6.516, 20.184], [8.65, 1.528, 25.513], [3.399, 6.45, 23.701], [6.9, 6.449, 23.7], [8.648, 9.217, 25.461], [8.65, 5.337, 23.988], [8.66, 9.956, 21.797], [10.4, 6.451, 23.697], [1.648, 1.526, 25.511], [1.756, 6.378, 20.252], [5.789, 9.422, 15.6], [6.716, 4.819, 19.803], [6.888, 3.619, 21.436], [3.4, 7.923, 25.088], [5.149, 1.527, 25.512], [3.2, 0.249, 15.774], [5.1, 7.877, 21.685], [10.399, 1.2, 23.7], [1.706, 4.976, 21.837], [3.478, 5.202, 19.903], [5.15, 6.777, 25.513], [3.564, 3.724, 21.316], [6.898, 9.172, 23.504], [10.398, 3.924, 23.506], [5.18, 5.128, 21.822], [6.791, 9.089, 21.352], [7.18, 5.771, 16.332], [6.901, 7.922, 25.087], [1.631, 10.373, 21.893], [6.331, 9.996, 19.72], [5.145, 3.968, 25.461], [8.646, 3.969, 25.463], [2.84, 5.605, 14.68], [6.9, 1.2, 23.701], [6.827, 2.29, 19.554], [8.652, 6.776, 25.513], [5.149, 0.086, 23.988], [7.127, 7.373, 20.289], [6.685, 3.842, 16.836], [3.399, 3.923, 23.503], [0.054, 3.571, 21.341], [5.299, 3.999, 18.275], [1.648, 0.087, 23.985], [3.432, 7.656, 19.859], [5.149, 5.337, 23.988], [5.148, 9.217, 25.461], [8.648, 0.088, 23.988], [6.899, 3.922, 23.505], [1.896, 2.496, 21.061], [3.381, 9.03, 21.401], [1.647, 9.218, 25.459], [10.454, 4.919, 19.93], [8.553, 5.116, 21.831], [3.399, 9.172, 23.503], [10.399, 2.673, 25.089], [8.646, 6.061, 20.026], [1.648, 5.337, 23.988], [1.648, 6.777, 25.513], [1.924, 1.521, 18.147], [3.331, 0.101, 19.969], [7.581, 2.248, 15.794], [0.98, 5.874, 13.783], [1.042, 9.058, 13.114], [5.57, 1.729, 15.189], [0.646, 10.028, 19.573], [9.865, 6.997, 13.418], [5.105, 10.386, 21.872], [10.364, 8.584, 16.743], [7.953, 7.738, 15.895], [1.153, 6.737, 18.353], [9.938, 7.497, 20.409], [4.836, 0.423, 16.138], [10.44, 2.05, 19.828], [8.218, 2.523, 13.92], [8.662, 1.793, 19.212], [8.802, 2.476, 17.597], [3.777, 4.368, 17.013], [7.664, 9.215, 14.993], [3.299, 7.31, 16.799], [5.552, 6.214, 15.298], [8.723, 6.189, 17.866], [8.206, 4.981, 14.791], [0.321, 5.943, 15.825], [10.362, 6.956, 17.165], [3.902, 5.929, 16.048], [1.667, 0.991, 19.704], [8.013, 0.17, 15.934], [5.074, 0.964, 17.829]]}, "structure_after_r2SCAN": {"cell_angstrom": [10.5, 10.5, 31.0], "elements": "O O Si O O O O O O O Si O O O Si Si O O Si Si O O Si Si O O Si O Si Si O Si Si Si Si Si O Si Si O Si O Si O O O O O Si O O O O O O Si O O O O O O O Si O O Si O O O O O Hf O O Hf O O O O O Hf Hf Hf O Hf O O O O Hf O O O Hf O O Hf Hf O O O O O O O Hf O O O Hf Hf Hf O O O O O O O O Hf O O O Hf Hf Hf O Hf O Hf O O Hf O O O O Hf Hf Hf O O O In In O O O O O O O O O Mo O O Mo O O Mo O O O O O Mo Mo Mo O O", "tags": "01011101001011010000100101111100011100000000010100001111011111011111100021121221221111222221221111221121121221112112212122112112122221121122122111111111111111111111111111111", "positions_angstrom": [[8.918, 8.432, 8.666], [3.226, 0.053, 12.541], [9.775, 1.052, 7.432], [7.91, 10.243, 10.387], [9.625, 8.567, 11.344], [5.561, 0.613, 11.358], [4.837, 8.443, 8.264], [8.493, 4.386, 12.071], [6.283, 1.078, 8.88], [0.777, 1.049, 6.845], [6.384, 7.822, 12.14], [5.702, 6.305, 5.835], [0.966, 0.051, 11.065], [4.8, 6.574, 10.229], [7.134, 6.383, 6.708], [1.613, 10.454, 12.556], [3.78, 4.45, 5.58], [2.109, 9.531, 5.72], [1.842, 8.138, 6.561], [5.511, 2.351, 8.234], [9.293, 9.513, 13.974], [2.535, 3.349, 7.534], [4.111, 5.93, 6.231], [7.871, 3.831, 10.667], [6.579, 3.515, 8.011], [4.762, 2.409, 19.313], [0.508, 1.328, 10.201], [4.195, 4.58, 11.843], [10.073, 8.481, 12.907], [8.472, 8.742, 10.214], [4.159, 5.885, 7.855], [8.142, 3.76, 7.733], [2.794, 3.078, 9.103], [0.736, 2.658, 12.698], [2.619, 4.628, 11.515], [8.765, 3.932, 13.614], [8.94, 2.442, 7.133], [2.239, 0.499, 6.418], [9.228, 8.556, 7.075], [8.087, 7.658, 6.306], [5.133, 6.892, 8.698], [8.111, 5.044, 6.708], [3.501, 2.99, 6.27], [4.367, 2.756, 9.303], [4.866, 2.257, 6.76], [10.443, 2.419, 11.288], [2.849, 6.98, 5.912], [6.457, 4.576, 10.509], [3.508, 9.333, 8.593], [3.264, 0.193, 7.699], [6.653, 6.576, 8.25], [2.259, 8.384, 8.13], [7.223, 7.832, 10.74], [1.815, 5.934, 11.907], [2.151, 3.343, 12.411], [4.365, 10.037, 11.518], [0.204, 7.961, 6.618], [2.379, 4.372, 9.942], [7.57, 2.259, 10.863], [6.031, 6.292, 12.482], [5.028, 8.687, 12.082], [1.005, 1.226, 13.399], [8.663, 4.085, 9.244], [6.831, 0.919, 10.397], [3.594, 9.749, 10.128], [10.456, 3.8, 13.608], [5.379, 5.461, 11.267], [1.871, 1.857, 9.553], [9.226, -0.25, 18.816], [9.102, 10.183, 6.823], [2.8, 1.732, 5.487], [9.939, 0.973, 9.052], [10.972, 7.424, 25.037], [7.265, 8.342, 13.364], [5.73, 2.032, 21.574], [7.472, 2.176, 25.039], [9.234, 2.168, 21.159], [2.225, 3.469, 25.411], [3.972, 0.701, 23.649], [2.209, 7.379, 21.642], [10.97, 8.675, 23.453], [3.972, 2.174, 25.037], [5.71, 0.565, 19.912], [0.565, 8.665, 21.333], [6.029, 5.828, 18.121], [5.788, 6.081, 20.232], [9.222, 1.03, 25.463], [3.972, 5.952, 23.651], [7.473, 5.951, 23.651], [9.22, 8.719, 25.411], [9.222, 4.838, 23.938], [9.24, 9.492, 21.742], [10.973, 5.953, 23.647], [2.221, 1.028, 25.461], [2.242, 5.965, 20.222], [5.893, 9.248, 15.223], [7.374, 4.408, 19.804], [7.439, 3.126, 21.352], [3.972, 7.425, 25.038], [5.721, 1.028, 25.463], [3.358, 0.006, 15.731], [5.69, 7.459, 21.68], [10.971, 0.702, 23.65], [2.284, 4.52, 21.755], [4.068, 4.731, 19.776], [5.722, 6.278, 25.463], [4.128, 3.253, 21.234], [7.471, 8.674, 23.454], [10.971, 3.426, 23.457], [5.719, 4.647, 21.778], [7.362, 8.686, 21.304], [7.47, 5.656, 16.458], [7.473, 7.424, 25.038], [2.158, 9.906, 21.84], [6.883, 9.515, 19.631], [5.718, 3.469, 25.412], [9.218, 3.471, 25.413], [3.08, 5.98, 14.439], [7.472, 0.702, 23.651], [7.423, 1.714, 19.634], [9.224, 6.278, 25.463], [5.722, -0.412, 23.938], [7.769, 6.937, 20.373], [6.879, 3.72, 16.892], [3.972, 3.425, 23.453], [0.595, 3.112, 21.277], [5.247, 3.909, 18.084], [2.22, -0.411, 23.936], [3.974, 7.163, 19.908], [5.722, 4.839, 23.939], [5.721, 8.719, 25.411], [9.22, -0.41, 23.938], [7.471, 3.424, 23.455], [2.461, 2.028, 21.007], [3.945, 8.566, 21.374], [2.22, 8.719, 25.409], [10.988, 4.438, 19.85], [9.178, 4.626, 21.806], [3.972, 8.673, 23.454], [10.972, 2.175, 25.039], [9.171, 5.554, 20.005], [2.221, 4.839, 23.939], [2.22, 6.278, 25.463], [2.512, 1.073, 18.148], [3.847, -0.37, 19.97], [7.726, 2.11, 15.872], [1.037, 5.858, 13.74], [1.113, 9.018, 13.089], [5.632, 1.666, 15.463], [1.147, 9.583, 19.529], [9.928, 7.02, 13.507], [5.675, 9.947, 21.806], [10.799, 8.159, 16.879], [8.113, 7.661, 16.04], [1.805, 6.231, 18.246], [10.62, 6.989, 20.268], [4.998, 0.13, 16.08], [10.991, 1.63, 19.726], [8.233, 2.464, 13.96], [9.207, 1.39, 19.119], [9.163, 2.194, 17.544], [3.883, 4.472, 16.782], [7.816, 9.054, 15.004], [3.711, 7.469, 16.695], [5.847, 6.148, 15.352], [9.175, 5.838, 17.851], [8.383, 4.925, 14.84], [0.676, 5.624, 15.793], [10.866, 6.528, 17.25], [4.117, 6.068, 15.844], [2.201, 0.522, 19.689], [7.974, 0.017, 15.997], [5.326, 0.221, 17.817]]}, "run_times": ["melt and quench of 2 cells with the learned potential PET-MAD, 64 runs (173 atoms): 3,303 to 6,552 s each on 4 vCPUs (AMD EPYC).", "r²SCAN relaxation, 128 runs (173 atoms): 122 to 1,024 s each on 16 vCPUs (AMD EPYC, Intel Xeon).", "HSE06 single point, 3 runs (173 atoms): 577 to 1,211 s each on 16 vCPUs (AMD EPYC, Intel Xeon)."]}